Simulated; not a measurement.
{"formula": "Li3SmS3", "space_group": "R-3", "property": "band gap", "method": {"name": "HSE06, without phonons or spin–orbit coupling", "program": "our DFT code", "known_error": "In our tests on six semiconductors with 4f electrons in the core, HSE06's gap was narrower than the measured one, mostly an edge of absorption, by 0.35 eV on average and by up to 0.6."}, "notes": ["HSE06's band edges were sought on its k-mesh, at points where the ground state's bands lie at or near their edges, and where its own levels pointed to a narrower gap. So a place that symmetry doesn't fix is usually taken from those bands, and is only rough.", "Real 4f levels can lie within the gap, and absorb light below it.", "Coordinates of k are in the reciprocal axes of the conventional cell.", "The remaining notes are on the crystal's structure and ground state.", "Sm is calculated as trivalent, with its 4f electrons held in the core, so their moment and levels are left out. Its PAW file is pslibrary's, regenerated with an added f projector that was set by agreement with VASP.", "Sm's empty 4f level may really lie below the conduction band, and narrow the gap."], "structure": {"cell": {"a": 7.041, "c": 19.607}, "sites": [["Li", "18f", 0.01, 0.3065, 0.1224], ["Sm", "6c", 0, 0, 0.3336], ["S", "18f", 0.0038, 0.3636, 0.915]], "relaxed_in": "r²SCAN", "starting_structure": "a calculated one from the Alexandria database"}, "values": {"band_gap_eV": 3.8, "gap_type": "indirect", "valence_top_at": "Γ", "conduction_bottom_at": "zone-boundary point k = (0.5, 0, 0.5)", "least_direct_gap_eV": 4.1, "least_direct_gap_at": "near k = (0, 0.44, 0.06)"}, "ground_state": {"method": "r²SCAN", "program": "our DFT code", "energy_above_hull_meV_per_atom": 13, "band_gap_eV": 3.24, "magnetic_order_without_4f_moments": "none"}, "run_times": {"this_property": ["Our DFT code, HSE06 single point with band energies (14 atoms, 25 k-points, bands at 4 k-points): 42 s on 16 vCPUs (Intel Xeon)."]}}